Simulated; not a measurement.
{"formula": "La2NiNpS5", "space_group": "Cmc2_1", "property": "Mössbauer parameters", "of": {"nucleus": "237Np"}, "method": {"name": "r²SCAN", "program": "dft", "known_error": "In our tests its isomer shifts missed 6 measured ones by 6 mm/s on average, of a range of 92."}, "notes": ["The parameters are for atoms at rest. They are calculated with harder PAW data than usual. Velocities are for the γ ray of 59.54 keV. The coupling is eQVzz, for the ground level's tabulated quadrupole moment Q of +3886 mb (Stone, IAEA, INDC(NDS)-0833, 2021).", "The isomer shift is against NpAl₂, from the density at the nucleus by a straight line that is fitted to the measured shifts of 6 sites. So few sites, of which only one is in a metal, make the known error itself unsure. The one of Np(VI) was missed by 16 mm/s when it was left out of the fit. We haven't compared this nucleus's calculated couplings with measured ones.", "Spin–orbit coupling is left out, which can move the gradients at and beside Np. In our tests it moved some heavy elements' by next to nothing, and Bi's in Bi₂Se₃ by over half.", "The gradients are those of the magnetic state, whose order, uneven filling of the orbitals or slight distortion can give a site a gradient or an asymmetry that the structure's symmetry forbids.", "The remaining notes are on the crystal's structure and ground state.", "A partly filled 5f shell has several states in r²SCAN, and a calculation can end in one that is up to 0.1 eV per atom above the lowest, with another gap and another ranking of the magnetic orders. In our tests, r²SCAN's volumes for metals with moments on uranium, plutonium or americium ran from 6% too small to 15% too large.", "The ground state's moments on neptunium are the spins alone, without the orbital moments that spin–orbit coupling brings. The real moments on neptunium, and their order, may be quite different, and in many such metals they vanish.", "DFT can miss strong correlation in the 5f bands of neptunium, so the real states at the Fermi level may be quite different.", "Without a U, r²SCAN can turn an insulating sulfide or selenide with moments into a metal, as r²SCAN did GaV₄S₈ in our tests, though most such metals had no gap in HSE06 either.", "r²SCAN can give a metal moments that are too large, or that the real one lacks, and can choose the wrong order."], "caution": "The crystal's structure or ground state is in some doubt; see the notes after the results.", "values": {"sites": {"Np": {"isomer_shift_mm_per_s": 17, "quadrupole_coupling_mm_per_s": null}}}, "structure": {"cell": {"a": 3.957, "b": 16.788, "c": 12.118}, "sites": [["La", "4a", 0, 0.1164, 0], ["La", "4a", 0, 0.1164, 0.3464], ["Ni", "4a", 0, 0.4469, 0.0751], ["Np", "4a", 0, 0.1787, 0.677], ["S", "4a", 0, 0.0158, 0.6568], ["S", "4a", 0, 0.3037, 0.3393], ["S", "4a", 0, 0.3163, 0.0151], ["S", "4a", 0, 0.3435, 0.6719], ["S", "4a", 0, 0.4963, 0.4073]], "relaxed_in": "r²SCAN", "starting_structure": "a calculated one from the Alexandria database"}, "ground_state": {"method": "r²SCAN", "program": "dft", "energy_above_hull_meV_per_atom": 65, "magnetic_order": "antiferromagnetic", "kind_of_order_is_decided_in_this_method": false}, "notes_on_the_results": {"notes": ["At Np the calculation gives a quadrupole coupling eQVzz of +27.20 mm/s, from Vzz = +13.9 at 69° to its shortest bond (to S) and η = 0.70, with Vzz in 10²¹ V/m².", "No quadrupole coupling is given as a value, since the f shell may be partly filled, and this calculation can't be relied on for which of its orbitals are filled.", "No hyperfine field is given, since at Np it usually comes mostly from the 5f electrons' orbital moment, which needs spin–orbit coupling.", "The remaining notes are on the crystal's structure and ground state.", "The magnetic order is undecided, since the lowest states are too close to rank with confidence."]}, "run_times": {"this_property": ["r²SCAN single point with electric field gradients, 2 runs (36 atoms, spin-polarised, 800 eV cutoff): 44 min (72 k-points) and 62 min (162 k-points) on 32 vCPUs (Intel Xeon)."]}}